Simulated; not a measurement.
{"formula": "MgZnSeS", "space_group": "R3m", "property": "second-order optical susceptibility", "method": {"name": "r²SCAN perturbation theory to third order, for the electrons at low frequency with the ions held", "program": "The DFT code, with our own scripts for the figures over directions", "known_error": "In our tests on 17 crystals with gaps over 1.5 eV in r²SCAN, a main entry was typically 15% from the one measured with infrared light and at worst 3 times it, in NaNO₂, and small entries were far rougher."}, "notes": ["The response has local fields but no excitons, and keeps r²SCAN's own gap, which is about 2.5 eV on its k-mesh, though a mesh can miss the band edges.", "d is half of χ⁽²⁾, in Voigt's notation with x along a and z along c. Symmetry, and Kleinman's at low frequency, gives the entries that aren't listed, and all change sign in the inverted crystal.", "A powder's d is Kurtz and Perry's root mean square over orientations, which ignores phase matching. The largest d is a size, without its sign.", "Miller's ratio is the powder's d over the cube of the mean linear susceptibility.", "The remaining notes are on the crystal's structure and ground state.", "The gap in r²SCAN is typically 20 to 30% too narrow, by our tests."], "structure": {"cell": {"a": 4.011, "c": 19.619}, "sites": [["Mg", "3a", 0, 0, 0], ["Zn", "3a", 0, 0, 0.4923], ["Se", "3a", 0, 0, 0.8683], ["S", "3a", 0, 0, 0.3731]], "relaxed_in": "r²SCAN", "starting_structure": "a calculated one from the Alexandria database"}, "values": {"powder_d_pm_per_V": 7.01, "largest_d_with_pump_and_harmonic_polarised_alike_pm_per_V": 10.2, "light_polarised_for_that_d": "at θ = 74° from z and φ = −30° from x", "d_pm_per_V": {"d22": 8.53, "d33": -6.45, "d31": 3.64}, "refractive_indices_for_light_polarised": {"across c": 2.245, "along c": 2.175}, "miller_ratio_pm_per_V": 0.115}, "ground_state": {"method": "r²SCAN", "program": "dft", "energy_above_hull_meV_per_atom": 26, "magnetic_order": "none"}, "run_times": {"this_property": ["r²SCAN DFPT Raman tensors and χ⁽²⁾ with their ground state (4 atoms, 6×6×6 k-mesh, 12×12×12 k-mesh for the density and further k-points of its own for the field's response): 78 s on 16 vCPUs (AMD EPYC)."]}}